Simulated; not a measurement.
{"formula": "CaPd2P", "space_group": "Cmcm", "property": "optical response and colour of a metal", "method": {"name": "r²SCAN", "program": "dft", "known_error": "In our tests on 21 metals, its reflectance near 633 nm missed the measured one by 4 percentage points in the median, but by 19 to 28 in copper, TiN and AuAl₂, and in an earlier test by 38 in VN."}, "notes": ["The spectrum is that of independent particles, without local fields or spin–orbit coupling. The free electrons' damping isn't calculated, but taken as 0.1 eV. The transitions between bands are smeared by 0.1 eV, and their lifetimes, which would smooth peaks and dips, are left out.", "A reflectance is a flat surface's at normal incidence, and the colour is that of its mirror reflection in daylight. They and ε are means over polarisations. The film is free-standing and has that mean ε, and the sunlight is AM1.5G. The sphere is far smaller than the wavelength, and a value for a range is a mean over photon energy. The dip is the lowest clear local minimum from 390 to 750 nm, and its place is only rough.", "The lowest plasmon is taken as the first energy at which ε₁ rises through zero with an ε₂ under 2, or under 5 if that zero is sharp. The strongest peak of energy loss can lie far higher. Over 8 eV ε₁ often grazes zero, so the plasmon can be many eV wide, and another zero could have counted. Its energy hasn't been tested against measurement."], "structure": {"cell": {"a": 4.054, "b": 9.962, "c": 6.975}, "sites": [["Ca", "4c", 0, 0.0548, 0.25], ["Pd", "8f", 0, 0.3433, 0.0543], ["P", "4c", 0, 0.7699, 0.25]], "relaxed_in": "r²SCAN", "starting_structure": "a calculated one from the Alexandria database"}, "values": {"unscreened_plasma_energy_of_free_electrons_eV": 3.92, "least_unscreened_plasma_energy_over_polarisations_eV": 3.4, "polarisation_of_plasmon_and_onset": "along c", "lowest_plasmon_eV": 15.88, "interband_onset_eV": null, "reflectance_percent": {"450 nm": 38, "550 nm": 43, "633 nm": 47, "650 nm": 48}, "permittivity_at_633_nm": {"ε1": -1.5, "ε2": 12}, "dip_in_reflectance": {"wavelength_nm": 400, "reflectance_percent": 34}, "interband_ε2": {"0.5 eV": 43, "0.75 eV": 26, "1 eV": 18, "1.25 eV": 18, "1.5 eV": 17, "2 eV": 11, "3 eV": 7.8, "5 eV": 5.8}, "plasmonic_quality_−ε1/ε2_at_633_nm": 0.12, "colour_CIELAB": {"L*": 72, "a*": 0, "b*": 6, "C*": 6}, "sunlight_absorbed_by_an_opaque_piece_percent": 49, "daylight_through_a_10_nm_film_percent": 39, "width_of_hyperbolic_range_eV": 0.0, "absorption_of_a_small_sphere_in_water_um2_per_um3": {"400 to 700 nm": 22, "700 to 1350 nm": 7.8}, "mean_interband_ε2_from_800_to_2500_nm": 23}, "ground_state": {"method": "r²SCAN", "program": "dft", "energy_above_hull_meV_per_atom": 106, "magnetic_order": "none"}, "notes_on_the_results": {"notes": ["The free electrons' plasma energy is 3.92 eV (4.0 along a, 3.4 along b and 4.3 along c). The plasmon is given for light polarised along c, where the crystal conducts best. That polarisation's ε₁ first rises through zero at 1.47 eV, but with an ε₂ of 17 that is too damped to count as a plasmon. The lowest zero that is sharp, or has little loss, is the plasmon at 15.88 eV.", "Up to 8 eV, the mean ε₂ of the transitions between bands has a local peak of 43 at 0.5 eV. For light polarised along c, the ε₂ of the transitions between bands is already over 1 at 0.3 eV, the lowest energy that is looked at, so no onset is given. A clear window, in which it stays under 1 just above the plasmon, is looked for only where the plasmon lies under 5 eV.", "At 633 nm, by axis, ε is 1.2 + 8.7i along a, −0.73 + 12i along b and −4.9 + 15i along c. Depending on the polarisation, it reflects 37% along a, 47% along b and 56% along c, a contrast of 19 points.", "The absorption of a small sphere of it in water has no strong, clear peak between 0.5 and 5 eV, but rises to 64 μm² per μm³ by 5 eV. The sphere's plasmon needs ε₁ near −3.5 and a small ε₂.", "From 4.33 eV to 5.67 eV, ε₁ is negative for one polarisation and positive for another, and that is the widest of several such stretches. But to count as hyperbolic it has to be larger in size than ε₂ in both, and no such range is 0.05 eV wide. Within that stretch it comes nearest at 5.12 eV, where ε is −0.33 + 6.1i along a, 3.3 + 5.7i along b and −2.3 + 4.7i along c."]}, "run_times": {"this_property": ["r²SCAN single point with independent-particle optics (8 atoms, 480 k-points, 240-point k-mesh for the optics, 124 bands, k·p interpolation between the k-points): 2.6 min on 4 vCPUs (Intel Xeon)."]}}